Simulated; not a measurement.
{"formula": "Sr14Nb6O29", "space_group": "P1", "property": "point defect", "of": {"defect": "Sr vacancy", "site": ["Sr", "1a", 0.6158, 0.8836, 0.2366]}, "method": {"name": "r²SCAN supercell at one k-point, searched from several starting structures in PBEsol, corrected for its size, and set against HSE06's band edges", "program": "VASP 6.6.1, with our DFT code for the band edges and the permittivity, and pydefect 0.10.1 for the correction", "known_error": "This sort of defect wasn't checked systematically, but donors' levels deeper than 0.1 eV were 0.4 eV from measured ones on average, and anion vacancies' 0.6 eV, and localised holes were up to 0.8 eV too deep; formation energies were 0.5 eV off for Schottky and Frenkel pairs, nearly all in halides, and a like calculation of neutral oxygen vacancies was 0.8 eV off."}, "notes": ["Charges from +2 to −2 were calculated, in a supercell of 147 atoms whose images lie 10.4 Å apart. There, at one mean-value k-point, away from Γ, VASP relaxed 42 defect structures with PBEsol, and then, with r²SCAN, the best at each charge that the defect held. A relaxation stops, often at its first step in the second functional, once it is predicted to gain under 4 meV more in the first or 8 meV in the second, and that gain is counted. One that runs out of steps may have up to 50 meV left. The size correction (after Kumagai and Oba) uses a static permittivity of 14.5 to 18.4 by axis. Of three sites it is on the one that is lowest at a charge of −2, by 0.83 and 1.05 eV in PBEsol. Its other charges were started only there, and on another site its levels may differ. Of the 14 sites that Sr has, only three were calculated.", "The remaining notes are on the crystal's structure and ground state.", "In a wide-gap oxide of Ti, V, Nb, Ta, Mo or W, the gap in r²SCAN is typically 0 to 15% below the measured edge of absorption, by our tests."], "caution": "Some of these results are doubtful; see the notes after them.", "structure": {"cell": {"a": 6.013, "b": 6.001, "c": 24.527, "alpha": 87.3, "beta": 85.2, "gamma": 60.52}, "sites": [["Sr", "1a", 0, 0, 0], ["Sr", "1a", 0.0072, 0.0224, 0.8576], ["Sr", "1a", 0.1555, 1.0636, 0.5353], ["Sr", "1a", 0.2407, 1.0328, 0.3918], ["Sr", "1a", 0.3579, 0.348, 0.7596], ["Sr", "1a", 0.3349, 0.3564, 0.0257], ["Sr", "1a", 0.4938, 0.3772, 0.6133], ["Sr", "1a", 0.5151, 0.3961, 0.4709], ["Sr", "1a", 0.6158, 0.8836, 0.2366], ["Sr", "1a", 0.7125, 0.6611, 0.7815], ["Sr", "1a", 0.658, 0.6844, 0.9207], ["Sr", "1a", 0.7956, 0.7424, 0.6363], ["Sr", "1a", 0.927, 0.6932, 0.376], ["Sr", "1a", 1.003, 0.1423, 0.1579], ["Nb", "1a", 0.1595, 0.9606, 0.697], ["Nb", "1a", 0.3346, 0.3474, 0.8919], ["Nb", "1a", 0.363, 0.5188, 0.1893], ["Nb", "1a", 0.6316, 0.6655, 0.0793], ["Nb", "1a", 0.5966, 0.3721, 0.3118], ["Nb", "1a", 0.8448, 0.7229, 0.5046], ["O", "1a", 0.0381, 0.4478, 0.8468], ["O", "1a", 0.0302, 0.7588, 0.2022], ["O", "1a", 0.1015, 0.632, 0.9435], ["O", "1a", 0.0863, 0.4073, 0.4581], ["O", "1a", 0.1397, 0.6373, 0.5509], ["O", "1a", 0.022, 0.1691, 0.7589], ["O", "1a", 0.3903, 0.1067, 0.677], ["O", "1a", 0.2462, 0.1122, 0.9342], ["O", "1a", 0.3084, 0.6517, 0.109], ["O", "1a", 0.3311, 0.2319, 0.1774], ["O", "1a", 0.3658, 0.6709, 0.2682], ["O", "1a", 0.4194, 0.5853, 0.8442], ["O", "1a", 0.3854, 0.562, 0.3737], ["O", "1a", 0.475, 0.6887, 0.0146], ["O", "1a", 0.4886, 0.6318, 0.6965], ["O", "1a", 0.569, 0.0521, 0.8396], ["O", "1a", 0.5704, 0.7949, 0.4551], ["O", "1a", 0.5851, 1.0643, 0.3311], ["O", "1a", 0.6387, 0.2495, 0.9368], ["O", "1a", 0.6025, 1.025, 0.5502], ["O", "1a", 0.6494, 0.6025, 0.1608], ["O", "1a", 0.6724, 0.2544, 0.2334], ["O", "1a", 0.6738, 0.9506, 0.0676], ["O", "1a", 0.7461, 0.5044, 0.5517], ["O", "1a", 0.9374, 0.353, 0.0646], ["O", "1a", 0.9018, 0.3543, 0.3273], ["O", "1a", 1.008, 0.7375, 0.7187], ["O", "1a", 0.9727, 0.0716, 0.6346], ["O", "1a", 0.9404, 0.9518, 0.456]], "relaxed_in": "r²SCAN", "starting_structure": "a calculated one from the Materials Project"}, "values": {"host_band_gap_eV": 4.81, "stable_charges": [2, 1, 0, -1, -2], "transition_levels": [{"charges": "+2/+1", "above_valence_band_eV": 0.25, "below_conduction_band_eV": 4.56}, {"charges": "+1/0", "above_valence_band_eV": 0.54, "below_conduction_band_eV": 4.28}, {"charges": "0/-1", "above_valence_band_eV": null, "below_conduction_band_eV": null}, {"charges": "-1/-2", "above_valence_band_eV": 1.38, "below_conduction_band_eV": 3.43, "kind": "hole localised at the defect"}], "formation_energy_with_fermi_level_at_valence_band_top_eV": {"+2": 0.36, "+1": 0.61, "0": 1.14, "-1": 2.21, "-2": 3.59}, "formation_energy_with_fermi_level_in_mid_gap_eV": -1.23, "growth_for_these_energies": {"favours_the_defect": "most", "chemical_potentials_from_elements_at_0_K_eV": {"Sr": -4.92}, "in_equilibrium_with": ["the phases into which the crystal would decompose, in its place", "O₂ gas at 1000 K and 1 bar", "solid Sr₆Nb₂O₁₁ from Alexandria", "solid Sr₄Nb₂O₉ from the Materials Project"]}, "opposite_growth": {"chemical_potentials_from_elements_at_0_K_eV": {"Sr": -1.28}, "in_equilibrium_with": ["the phases into which the crystal would decompose, in its place", "elemental Nb", "solid Sr₆Nb₂O₁₁ from Alexandria", "solid Sr₄Nb₂O₉ from the Materials Project"], "adds_to_formation_energy_eV": 3.63}, "unpaired_electrons": {"+2": 0, "+1": 1, "0": 0, "-1": 1, "-2": 0}, "capture_of_a_carrier": {"charge_before": -1, "captures": "electron", "zero_phonon_line_eV": 3.43, "relaxation_energy_eV": 1.67, "mean_phonon_energy_meV": 57, "huang_rhys_factor": 29.1, "classical_barrier_to_nonradiative_capture_eV": 0.46, "emission_peak_if_radiative_eV": 1.76, "emission_width_at_300_K_eV": 0.81}}, "ground_state": {"method": "r²SCAN", "program": "our DFT code", "energy_above_hull_meV_per_atom": 56, "magnetic_order": "none"}, "notes_on_the_results": {"notes": ["The perfect crystal gains by a distortion that a defect or a carrier set off in another calculation, so it is probably unstable at 0 K, and these numbers are for the undistorted form.", "Aligned by the mean electrostatic potential, HSE06's valence-band top lies 0.70 eV below r²SCAN's, and its conduction-band bottom 0.32 eV above r²SCAN's, whose gap is 3.79 eV with the supercell's settings. Unless it is said below, a deep level stays put while those edges move, so its depth changes by that edge's shift.", "The level (0/−1) isn't settled, since if the localised hole comes out too deep, it comes out too near the valence band. The crossing (0/−2) doesn't depend on that, and lies 1.22 eV above the valence-band top. At the level (−1/−2) the hole is localised on a pair of O that were 2.55 Å apart. Its energy is taken from the orbital that it empties, in the distorted cell with that orbital filled, since r²SCAN would spread it out, and moves with the valence-band top from r²SCAN to HSE06.", "At a charge of −2, one O atom nearby moves 1.5 Å, and then has 2 Nb at 1.97 to 2.12 Å and 1 Sr at 2.52 Å, while 6 other O atoms move 0.8 to 1.4 Å. At a charge of 0, one O atom nearby moves 2.2 Å, and then has 1 O at 1.51 Å, while 3 other O atoms move 1.2 to 1.9 Å. At a charge of +1, with one unpaired electron and 94% of the atoms' spin on two O, one O atom nearby moves 2.8 Å, into the empty site, and then has 1 O at 1.35 Å, while 4 other O atoms move 1.4 to 2.6 Å. At a charge of +2, one O atom nearby moves 2.4 Å, and then has 2 O at 1.45 to 1.49 Å, while 5 other O atoms move 1.3 to 2.2 Å. At a charge of −1 the defect has the localised hole. It is shared by two O, which close from 2.55 to 2.21 Å and hold 56% and 32% of its orbital.", "These energies put the crystal 56 meV per atom above its competing phases of other formulas, so it is taken as level with them, which narrows the chemical potentials' range or fixes them.", "At a charge of −1 the defect can capture an electron from the conduction-band bottom, which frees 3.43 eV. The atoms then move, by 5.2 amu^½ Å in mass-weighted distance, and give 1.67 eV to phonons, so the emission peaks at 1.76 eV. Of that relaxation, 0.23 eV is the correction for the cell's size, mostly for the ions' polarisation beyond it. The motion and its forces are only those within the cell. By the forces that set off that motion, the phonons' mean energy is 57 meV, and so the Huang–Rhys factor is 29. That makes the band 0.73 eV wide at half its height in the cold, and 0.81 eV at 300 K. The two states' parabolas cross 0.46 eV up, which is the classical barrier to capture without light. Any error in HSE06's gap passes into these energies. Stiff modes rule the phonons' mean energy, so the Huang–Rhys factor is a lower bound. In our tests in GaN, this method's emission peaks were 0.15 to 0.9 eV too low.", "At a charge of +2 and 0 at least one starting structure didn't settle, or rearranged the whole cell, and is left out. At a charge of 0 or above, the vacancy's holes can bond the anions around it in many ways. So further starting structures brought those anions together, or moved one towards the empty site. The most promising new structures, if any, were also relaxed in r²SCAN, and count where it finds them clearly lower. A still lower one isn't ruled out. That near the valence-band top, and at so high a charge, (+2/+1) may not lie in the gap at all, given the error of the correction for the cell's size.", "Whether the perfect crystal traps a hole as deeply isn't known.", "These numbers aren't settled, and are only for information. Counted from the valence-band top, the runs put the level (0/−1) at 1.06 eV.", "O₂ is taken as no richer than at 1000 K and 1 bar, and all else is at 0 K. With the Fermi level less than 3.02 eV below the conduction-band bottom its energy is below zero, so it would form until it had pushed the Fermi level back. No growth is in equilibrium with so unstable a crystal. Its own atoms' chemical potentials are on average 0.06 eV higher than those that are used, and one element's may be many times that, which would shift the formation energies, but not the levels.", "The level (+2/+1) lies inside r²SCAN's own valence band, and would leave the gap if it moved with that edge to HSE06's. The level (+1/0) lies inside r²SCAN's own valence band, and would leave the gap if it moved with that edge to HSE06's. The charge −1 is stable by only 0.16 eV, which is within this method's error, so it may not be stable at all. Only the nearest neighbours are listed, so longer bonds may be left out. In such a compound of Nb, HSE06's gap may be too wide as well as too narrow, and the levels' depths err with it. The edges' error also passes into the formation energies of charged states, and of those with a shallow or localised carrier.", "The remaining notes are on the crystal's structure and ground state.", "The crystal's relaxation moved far from the starting structure."]}, "run_times": {"this_property": ["Our DFT code, r²SCAN single point (49 atoms, 16 k-points): 16 s on 16 vCPUs (AMD EPYC).", "Our DFT code, HSE06 single point with band energies (49 atoms, 9 k-points, bands at 6 k-points): 7.7 min on 32 vCPUs (AMD EPYC).", "Our DFT code, r²SCAN single point with band energies (49 atoms, 30 k-points, bands at 4 k-points): 27 s on 16 vCPUs (AMD EPYC).", "Our DFT code, r²SCAN DFPT Γ-point phonons, permittivity and Born charges with their ground state (49 atoms, 16 k-points, further k-points of its own for the field's response): 10 min on 16 vCPUs (AMD EPYC).", "pydefect, finite-size charge corrections, 42 runs: 2 to 7 s each on 4 vCPUs, summing to 2.5 min.", "Its runs, timed or not, include those on the perfect crystal, and any on an element, but not those behind its hull of competing phases."]}}